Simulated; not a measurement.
{"formula": "YSc2Cu", "space_group": "Pnma", "property": "Bader charges", "method": {"name": "r²SCAN, with Bader's analysis of the density", "program": "our DFT code", "known_error": "In our tests on over 100 crystals, our DFT code's and VASP's mean charges of an element differed by 0.01 e in the median, and by about 0.3 e at most, in perchlorates, where our DFT code's match a calculation with all the electrons."}, "notes": ["A Bader charge is not an oxidation state: in a salt it's usually smaller, and in an alloy it also counts how the atoms share the space.", "Our own script averages the atoms' charges, and gives any maximum of the density on a bond between two like atoms of a non-metal or metalloid to those atoms.", "Electrons between the atoms, as in an electride, count as an atom's unless the density has a maximum there.", "The remaining notes are on the crystal's structure and ground state.", "r²SCAN can give a metal moments that are too large, or that the real one lacks, and can choose the wrong order."], "values": {"mean_charges_e": {"Y": 1.17, "Sc": 0.71, "Cu": -2.58}, "mean_basin_volumes_Å3": {"Y": 20.6, "Sc": 20.1, "Cu": 32.6}}, "structure": {"cell": {"a": 6.544, "b": 9.554, "c": 5.971}, "sites": [["Y", "4c", 0.0204, 0.25, 0.13], ["Sc", "8d", 0.1806, 0.0568, 0.6804], ["Cu", "4c", 0.404, 0.25, 0.9145]], "relaxed_in": "r²SCAN", "starting_structure": "a calculated one from the Alexandria database"}, "ground_state": {"method": "r²SCAN", "program": "our DFT code", "energy_above_hull_meV_per_atom": 48, "magnetic_order": "antiferromagnetic"}, "run_times": {"this_property": ["Our DFT code, r²SCAN single point with Bader charges (16 atoms, 240 k-points, spin-polarised): 60 s on 16 vCPUs (AMD EPYC)."]}}